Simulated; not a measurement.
{"step": "Al(dmap)Cl* → AlCl* + dmap*", "abbreviations": {"dmap": "1-dimethylamino-2-propoxide, C5H12NO"}, "face": "η₂-CuAl(001)", "about": "Part of a network of reactions for the thermal atomic layer deposition of CuAl on itself. The slab was cut from the crystal at rev-vdW-DF2's lattice (a = 12.064, b = 4.085, c = 6.914 Å), and is 11.3 Å thick, with its lowest 70% of atoms held and Al and Cu outermost. That cell is monoclinic, with β = 124.9°. In rev-vdW-DF2 it had the lowest surface energy of 43 endings of 6 low-index faces that aren't polar, each in its smallest cell, at chemical potentials midway between those of the film's equilibria with its two neighbouring solids. In rev-vdW-DF2's tests of this slab with Cl, CO and an adatom, a finer k-mesh than the energies' moved an energy of adsorption by up to 0.02 eV (1.6%), a wider cell (where the site was the same) by 0.01 eV (1.1%), and more held layers by 0.05 eV (3.6%), where the percentages are of those energies' mean size. The film is taken to be this form of the crystal, though it may grow in another, or be amorphous.", "method": "Plane-wave PAW DFT in our DFT code. rev-vdW-DF2 made the structures and vibrations, from starts that learned potentials proposed, and r²SCAN+rVV10, optB88-vdW and RPBE are single points on those structures. optB88-vdW is close kin to rev-vdW-DF2, so their agreement shows little, and RPBE has no dispersion, so it binds large fragments too weakly. A star marks what is adsorbed. Each fragment is alone in its cell on a clean face, where a film that grows is crowded and rough. Energies are electronic, with no zero-point energy unless they say so. The slab is Al60Cu55, with its lowest 80 atoms held, in a cell of 1.23 nm² by 30 Å, with a dipole correction. Its k-mesh is 2×2 shifted for structures and 3×3 shifted for energies, which are extrapolated from a Gaussian smearing of 0.2 eV. Each energy had a search for lower electronic states. rev-vdW-DF2's also tested for a magnet, and the other methods have spin only where it found one. Wavenumbers are with the slab held still, so by the reduced mass the stretch of a bond to one of its atoms is too low, by up to about half where that atom is much the lighter. Reactants and products are each at their lowest found, and apart, from runs that aren't among those timed here. Atoms count as bonded within 1.22 times the sum of their covalent radii plus 0.1 Å, and hollows of different stacking aren't told apart.", "search": "The learned potential PET-MAD began 32 scans, and refined the lowest, which it also tried at 24 other places. Another learned potential climbed from 32 copies of the lowest tops. DFT tried 2 of the lowest paths, and a lower one may exist. Moves between sites and conformers are taken to be faster than the step. One calculator jumped between all these structures, which is the likely cause of any warning on its trajectory's energy.", "known_errors": ["Against 15 barriers of small molecules on Ru, Rh, Ir and NiAl, derived from measurements (three are those of functionals that match molecular beams, one of them RPBE), the mean absolute error was 0.41 eV (46% of the mean size) in rev-vdW-DF2, 0.50 (55%) in r²SCAN+rVV10, 0.35 (39%) in optB88-vdW and 0.16 (18%) in RPBE. On average rev-vdW-DF2 put the 7 from the gas 0.56 eV (77%) too low, the 5 splittings on the surface 0.29 eV (31%) too low and the 3 recombinations 0.28 eV (22%) too high. In rev-vdW-DF2, 29 differences between them of over 0.2 eV (0.87 on average) were 58% off, and 86% had the right sign. So rev-vdW-DF2 missed our pass mark (0.2 eV and 25%, with differences under 50% off and 85% right in sign). RPBE met it. Trends between faces are barely tested. No measured case had a halogen, a precursor or a large ligand, or was on Mo or a silicide.", "In all 26 whole reactions that were checked against tabulated enthalpies (of metal halides, carbonyls and RuO₄), all four methods put the way from the gaseous precursor to the film too far uphill, by a mean 1.6 to 1.9 eV a molecule (47% to 57% of the mean size). Their spread doesn't show this error, and how it's shared among the steps is unknown.", "A random 162 steps were searched again on PET-MAD alone, about three times as hard and from another seed. In rev-vdW-DF2 its top was over 0.1 eV lower (about 14% of a typical barrier) in 24, and that much higher in 11. Only 10 of the lower ones were converged saddles that lead to the products, and those were at most 0.5 eV lower.", "As a test of the program alone, VASP made r²SCAN+rVV10 single points on the same structures for 1099 steps of smaller fragments without spin. Its barriers differed from our DFT code's by a mean 0.004 eV (0.6% of their mean size), and by at most 0.03."], "outcome": "The top is a saddle that was converged on DFT's forces, with a negative curvature along its mode. DFT relaxations from its two sides gave the structures before and after it. Those could stop at 0.05 eV/Å, so either may be a shelf and no true minimum. It's the highest point of a path of several stages, not all of which DFT followed.", "top_above_the_reactants_eV": {"rev-vdW-DF2": 1.34, "r²SCAN+rVV10": 1.56, "optB88-vdW": 1.31, "RPBE": 1.31, "range": "0.25 eV, 18% of their mean size (0.25 eV without RPBE)"}, "reaction_energy_eV": {"rev-vdW-DF2": 0.53, "r²SCAN+rVV10": 0.77, "optB88-vdW": 0.51, "RPBE": 0.65, "range": "0.26 eV, 42% of their mean size (0.26 eV without RPBE)", "signs": "agree"}, "rates": {"about": "By transition-state theory, at kT/h over the highest in free energy of the top and the two sides, with no tunnelling, diffusion or count of equivalent paths. Where two fragments meet, a constant is per site, and is to be multiplied by both coverages. The adsorbate's atoms vibrate harmonically on a rigid slab, with imaginary modes and those under 50 cm⁻¹ raised to that, which understates the entropy of what is loosely bound.", "°C": [200, 300, 400], "forward": {"rev-vdW-DF2_zero_point_change_to_the_top_eV": -0.04, "rev-vdW-DF2_prefactor_over_the_top_at_300_°C_per_s": "7.9e+12", "log10_rate_constant_per_s": {"rev-vdW-DF2": [-0.9, 1.5, 3.2], "r²SCAN+rVV10": [-3.3, -0.5, 1.6], "optB88-vdW": [-0.7, 1.7, 3.4], "RPBE": [-0.6, 1.8, 3.4], "range": [2.7, 2.3, 1.8], "range_without_RPBE": [2.6, 2.2, 1.8]}}, "backward": {"rev-vdW-DF2_zero_point_change_to_the_top_eV": -0.01, "rev-vdW-DF2_prefactor_over_the_top_at_300_°C_per_s": "7.3e+12", "log10_rate_constant_per_s": {"rev-vdW-DF2": [4.4, 5.9, 6.9], "r²SCAN+rVV10": [4.6, 6.0, 7.1], "optB88-vdW": [4.4, 5.9, 7.0], "RPBE": [6.0, 7.2, 8.0], "range": [1.6, 1.3, 1.1], "range_without_RPBE": [0.2, 0.1, 0.2]}}}, "in_rev-vdW-DF2": {"apart": {"Al(dmap)Cl*": "Al to 2 Al; O to 1 Al; Cl to 1 Al", "AlCl*": "Al to 3 Al and 2 Cu; Cl to 1 Al", "dmap*": "O to 2 Al; N to 1 Al"}, "along_the_path": {"before": {"eV_against_the_top_on_the_structures_mesh": -0.63, "parting_Al1–O8_Å": 1.87, "bonded": "Al to 2 Al and 1 Cu; O to 1 Al; N to 1 Al"}, "top": {"eV_against_the_top_on_the_structures_mesh": 0.0, "parting_Al1–O8_Å": 2.98, "bonded": "Al to 2 Al and 1 Cu; O to 1 Al; N to 1 Al"}, "after": {"eV_against_the_top_on_the_structures_mesh": -0.63, "parting_Al1–O8_Å": 3.88, "bonded": "Al to 2 Al and 2 Cu; O to 2 Al; N to 1 Al"}}, "at_the_top": {"bonds_to_the_slab_Å": {"Al1–Cu(s)": [2.38], "Al1–Al(s)": [2.49, 3.14], "O8–Al(s)": [1.79], "N12–Al(s)": [2.27]}, "own_bonds_Å": {"C2–C6": 1.53, "C6–O8": 1.41, "C6–C9": 1.52, "C9–N12": 1.5, "N12–C13": 1.49, "N12–C17": 1.48, "Al1–Cl21": 2.16}, "bader_charge_e": -0.86, "bader_charges_e": {"Al1": 0.93, "C2": 0.02, "C6": 0.54, "O8": -1.36, "C9": 0.28, "N12": -1.08, "C13": 0.27, "C17": 0.28, "Cl21": -0.83}, "work_function_eV": {"clean": 4.09, "with_it": 3.77}, "d_band_centre_of_the_bonded_atoms_when_clean_eV": -3.45, "largest_move_of_a_slab_atom_Å": 0.63, "wavenumbers_cm-1": "61i 42 54 71 73 91 108 150 161 173 177 201 215 243 267 283 317 328 418 444 492 492 514 569 818 871 897 939 973 989 1055 1071 1072 1117 1154 1165 1209 1269 1292 1318 1351 1364 1375 1407 1414 1423 1431 1435 1438 1444 1448 2815 2908 2911 2916 2939 2982 2986 2988 3009 3017 3019 3023", "structure_Å": "Al1 0.00 0.00 2.05; C2 -2.93 -2.65 3.94; H3 -2.97 -3.66 3.51; H4 -1.91 -2.48 4.30; H5 -3.62 -2.62 4.80; C6 -3.30 -1.63 2.88; H7 -4.34 -1.82 2.54; O8 -2.42 -1.71 1.77; C9 -3.20 -0.22 3.44; H10 -3.74 -0.14 4.40; H11 -2.14 -0.01 3.66; N12 -3.70 0.87 2.54; C13 -3.21 2.16 3.11; H14 -2.12 2.21 3.03; H15 -3.65 2.99 2.54; H16 -3.51 2.24 4.16; C17 -5.18 0.89 2.64; H18 -5.49 1.07 3.68; H19 -5.59 -0.08 2.31; H20 -5.58 1.68 1.99; Cl21 0.45 0.29 4.14; Al(s) 0.55 -1.30 0.00; Cu(s) -0.54 1.20 0.07; Al(s) 1.95 1.33 -0.03; Al(s) -2.71 -2.61 0.26; Al(s) -3.01 0.86 0.38"}}, "run_times": ["a search for a fragment's poses with the learned potential PET-MAD (136 atoms): 1,044 s on 16 vCPUs (AMD EPYC).", "a search for a step's saddles with the learned potential PET-MAD (136 atoms): 3,757 s on 16 vCPUs (AMD EPYC).", "rev-vdW-DF2 search for a saddle and its ends in our DFT code, with the learned potential PET-MAD choosing the steps (136 atoms): 3,057 s on 16 vCPUs (Intel Xeon).", "rev-vdW-DF2 relaxation of a slab in our DFT code (115 atoms): 109 s on 16 vCPUs (Intel Xeon).", "rev-vdW-DF2 single point on a slab in our DFT code, with a search for lower electronic states, 3 runs (115 to 136 atoms): 36 to 521 s each on 16 vCPUs (AMD EPYC).", "r²SCAN+rVV10 single point on a slab in our DFT code, with a search for lower electronic states, 2 runs (115 to 136 atoms): 228 to 797 s each on 16 vCPUs (AMD EPYC, Intel Xeon).", "optB88-vdW single point on a slab in our DFT code, with a search for lower electronic states, 2 runs (115 to 136 atoms): 90 to 135 s each on 16 vCPUs (AMD EPYC, Intel Xeon).", "RPBE single point on a slab in our DFT code, with a search for lower electronic states, 2 runs (115 to 136 atoms): 56 to 85 s each on 16 vCPUs (AMD EPYC).", "searches for saddles and their ends with a learned potential, and not DFT (136 atoms): 23 s on one shared H100.", "rev-vdW-DF2 force constants of an adsorbate by finite differences in our DFT code, 4 runs (136 atoms): 812 to 2,831 s each on 16 vCPUs (AMD EPYC, Intel Xeon)."]}